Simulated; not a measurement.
{"formula": "CaMg5Au2", "space_group": "Immm", "property": "optical response and colour of a metal", "method": {"name": "r²SCAN", "program": "dft", "known_error": "In our tests on 21 metals, its reflectance near 633 nm missed the measured one by 4 percentage points in the median, but by 19 to 28 in copper, TiN and AuAl₂, and in an earlier test by 38 in VN."}, "notes": ["The spectrum is that of independent particles, without local fields or spin–orbit coupling. The free electrons' damping isn't calculated, but taken as 0.1 eV. The transitions between bands are smeared by 0.1 eV, and their lifetimes, which would smooth peaks and dips, are left out.", "A reflectance is a flat surface's at normal incidence, and the colour is that of its mirror reflection in daylight. They and ε are means over polarisations. The film is free-standing and has that mean ε, and the sunlight is AM1.5G. The sphere is far smaller than the wavelength, and a value for a range is a mean over photon energy.", "r²SCAN puts the filled d bands of Au too high, so any transitions from them begin too low, in a true metal by some tenths of an eV.", "The lowest plasmon is taken as the first energy at which ε₁ rises through zero with an ε₂ under 2, or under 5 if that zero is sharp. The strongest peak of energy loss can lie far higher. Over 8 eV ε₁ often grazes zero, so the plasmon can be many eV wide, and another zero could have counted. Its energy hasn't been tested against measurement."], "values": {"unscreened_plasma_energy_of_free_electrons_eV": 5.93, "least_unscreened_plasma_energy_over_polarisations_eV": 5.78, "polarisation_of_plasmon_and_onset": "none, as they are those of the mean ε", "lowest_plasmon_eV": 9.7, "interband_onset_eV": null, "reflectance_percent": {"450 nm": 72, "550 nm": 77, "633 nm": 77, "650 nm": 77}, "permittivity_at_633_nm": {"ε1": -17, "ε2": 12}, "interband_ε2": {"0.5 eV": 90, "0.75 eV": 56, "1 eV": 33, "1.25 eV": 20, "1.5 eV": 17, "2 eV": 11, "3 eV": 4.7, "5 eV": 2.2}, "plasmonic_quality_−ε1/ε2_at_633_nm": 1.4, "colour_CIELAB": {"L*": 90, "a*": 0, "b*": 3, "C*": 3}, "sunlight_absorbed_by_an_opaque_piece_percent": 21, "daylight_through_a_10_nm_film_percent": 33, "width_of_hyperbolic_range_eV": 0.0, "absorption_of_a_small_sphere_in_water_um2_per_um3": {"400 to 700 nm": 18, "700 to 1350 nm": 3.1}, "mean_interband_ε2_from_800_to_2500_nm": 38}, "structure": {"cell": {"a": 4.222, "b": 8.35, "c": 10.281}, "sites": [["Ca", "2a", 0, 0, 0], ["Mg", "2d", 0.5, 0, 0.5], ["Mg", "8l", 0, 0.1858, 0.3405], ["Au", "4j", 0.5, 0, 0.2362]], "relaxed_in": "r²SCAN", "starting_structure": "a calculated one from the Alexandria database"}, "ground_state": {"method": "r²SCAN", "program": "dft", "energy_above_hull_meV_per_atom": 36, "magnetic_order": "none"}, "notes_on_the_results": {"notes": ["The free electrons' plasma energy is 5.93 eV (6.2 along a, 5.8 along b and 5.8 along c). With the transitions between bands, the lowest plasmon lies at 9.70 eV, where the mean ε₁ rises through zero and ε₂, with the free electrons' part, is 0.66.", "The mean ε₂ of the transitions between bands is already over 1 at 0.3 eV, the lowest energy that is looked at, so no onset is given. A clear window, in which it stays under 1 just above the plasmon, is looked for only where the plasmon lies under 5 eV.", "At 633 nm, depending on the polarisation, it reflects 79% along a, 77% along b and 76% along c, a contrast of 3 points.", "Between 0.5 and 5 eV, a small sphere of it in water absorbs with its most prominent peak at 4.52 eV, where its cross-section for each volume is 202 μm² per μm³ and ε is −3.1 + 1.7i for the polarisation that absorbs most. The sphere's plasmon needs ε₁ near −3.5 and a small ε₂."]}, "run_times": {"this_property": ["r²SCAN single point with independent-particle optics (8 atoms, 360 k-points, 57 empty bands, k·p interpolation between the k-points): 8.4 min on 4 vCPUs (AMD EPYC)."]}}